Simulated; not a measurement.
{"formula": "Ba2B12H12", "space_group": "Fm-3", "property": "band gap", "method": {"name": "HSE06, without phonons or spin–orbit coupling", "program": "dft", "known_error": "In our tests HSE06 closed several narrow gaps, of up to 0.3 eV, and an optical one of 0.75 eV. A zero can also be false where the real crystal has a lower symmetry."}, "caution": "The crystal's structure or ground state is in some doubt; see the notes after the results.", "structure": {"cell": {"a": 10.458}, "sites": [["Ba", "8c", 0.25, 0.25, 0.25], ["B", "48h", 0, 0.0851, 0.1377], ["H", "48h", 0, 0.1398, 0.2393]], "relaxed_in": "r²SCAN", "starting_structure": "a guess, made by putting other elements into another crystal's structure, and relaxing or resizing it with learned potentials"}, "values": {"band_gap_eV": 0.0}, "ground_state": {"method": "r²SCAN", "program": "dft", "energy_above_hull_meV_per_atom": 120, "band_gap_eV": 0.0, "magnetic_order": "ferromagnetic"}, "notes_on_the_results": {"notes": ["Neither spin has a gap at the Fermi level in HSE06.", "The remaining notes are on the crystal's structure and ground state.", "DFT often gives a metal weak moments that the real one lacks, so this one's may not be real.", "The ground state's Fermi level lies about 0.8 eV above a gap of about 5.4 eV, with 2 electrons between them for every 26 atoms."]}, "run_times": {"this_property": ["HSE06 single point with band energies (26 atoms, 4×4×4 k-mesh, bands at 5 k-points, spin-polarised): 33 s on 16 vCPUs (AMD EPYC)."]}}